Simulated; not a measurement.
{"formula": "Zn2Ta2O7", "space_group": "C2/m", "property": "surface energy and band edges", "of": {"face": "(2 0 1)", "termination": "half a plane of O, with 3 O at 0.33 Å beneath it as cut"}, "method": {"name": "r²SCAN on a slab", "program": "dft"}, "notes": ["The cut leaves half of one plane on each side, and a face that ends in a whole plane can have very different values.", "The slab is bare and stoichiometric. A learned potential (PET-OMat) chose its cut and starting positions, from which r²SCAN relaxed it, with its middle held.", "The values leave out spin–orbit coupling.", "The remaining notes are on the crystal's structure and ground state.", "In a wide-gap oxide of Ti, V, Nb, Ta, Mo or W, the gap in r²SCAN is typically 0 to 15% below the measured edge of absorption, by our tests."], "caution": "Some of these results are doubtful; see the notes after them.", "values": {"surface_energy_J_per_m2": null, "ionisation_energy_eV": null, "electron_affinity_eV": null}, "structure": {"cell": {"a": 6.729, "b": 8.5, "c": 5.33, "beta": 104.14}, "sites": [["Zn", "4g", 0, 0.3145, 0], ["Ta", "4i", 0.2495, 0, 0.3977], ["O", "2c", 0, 0, 0.5], ["O", "4i", 0.4523, 0, 0.7273], ["O", "8j", 0.2127, 0.1817, 0.2075]], "relaxed_in": "r²SCAN", "starting_structure": "a calculated one from the Alexandria database", "slab": {"atoms": 110, "thickness_A": 12.5, "surface_cell": {"a": 8.16, "b": 14.53, "gamma": 87.2}}}, "ground_state": {"method": "r²SCAN", "program": "dft", "energy_above_hull_meV_per_atom": 101, "magnetic_order": "none"}, "notes_on_the_results": {"notes": ["More than 3.5 Å below the face, neighbouring atoms move 0.5 Å against each other as the slab relaxes, so it may no longer be a piece of this crystal. So its figures are unreliable, and none is given as a value.", "The cut breaks 6.8 Zn–O (1.94 Å) and 5.1 Ta–O (1.89 to 1.94 Å) bonds per nm², for the two new faces together.", "The remaining notes are on the crystal's structure and ground state.", "Another structure of this formula, one built by analogy with a form of Zn₂V₂O₇, in space group C2/c, lies 24 meV per atom below the crystal."], "on_the_method": {"known_error": "None applies, since it gives no value."}}, "run_times": {"this_property": ["The learned potential PET-OMat, first guess at the structure, which DFT may not use (11 atoms): 7 s on 4 vCPUs (AMD EPYC).", "The learned potential PET-OMat, screening and relaxations of candidate slabs, 2 runs (at most 128 atoms): 4.2 min (1 face) and 14 min (13 faces) on 16 vCPUs (AMD EPYC).", "r²SCAN relaxation in a fixed cell, 2 runs (4 k-points, cell with vacuum, 7 steps): 32 s (55 atoms) and 66 s (110 atoms) on 16 vCPUs (AMD EPYC).", "r²SCAN single point, 3 runs: from 9 s (22 atoms, 60 k-points) to 50 s (110 atoms, 6 k-points, cell with vacuum) on 16 vCPUs (AMD EPYC), summing to 78 s.", "r²SCAN single point (11 atoms, 90 k-points): 7 s on 4 vCPUs (AMD EPYC).", "r²SCAN single point with band energies, 2 runs (11 atoms, bands at 1 k-point): 7 s (48 k-points) and 7 s (36 k-points) on 4 vCPUs (AMD EPYC).", "HSE06 single point with band energies (11 atoms, 36 k-points, bands at 5 k-points): 32 s on 16 vCPUs (AMD EPYC).", "Together these used 5.8 vCPU-hours.", "These runs were for 2 cuts of its faces together."]}}